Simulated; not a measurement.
{"formula": "MgFe2Al10", "space_group": "Cmcm", "property": "magnetic ground state among collinear orders", "method": {"name": "r²SCAN", "program": "dft", "known_error": "On metals of V to Ni other than oxides and halides in our tests, it told rightly whether a magnet has a net moment or is an antiferromagnet in 82 of 96, made strong magnets' net moments 14% too large on average, and gave moments to 13 of 22 that have no magnetic order. Its competing phases and elements may have used any of our builds. Put on one zero, their energies agreed within 0.13 meV per atom in nine of ten, but about one magnetic run in fifty ended in another state."}, "notes": ["The moments are spins alone, and a site's is that within a sphere whose radius is about 0.4 of its atom's shortest bond.", "r²SCAN puts the magnetic metals Cr, Fe and Co too low in energy beside many of their compounds, so one that has been made can seem unstable, most of all where that element is among its competing phases.", "Plain r²SCAN's moments in the antiferromagnetic metals that we tested were about right where the measured ones are large, but 1 to 2 μB too high where those are about 2 μB or less. Plain r²SCAN also gives moments, small or large, to many metals that have no magnetic order."], "caution": "Some of these results are doubtful; see the notes after them.", "values": {"magnetic_order": "antiferromagnetic", "kind_of_order_is_decided_in_this_method": true, "net_moment_μB_per_formula_unit": 0.0, "site_moments_μB": {"Fe": [1.16, -1.16]}, "list_of_orders": [{"order": "the ground state's order (spins opposed in all of the Fe–Fe pairs at 4.40 Å, none at 4.44 Å and all at 5.00 Å)", "energy_meV_per_magnetic_atom": -20}, {"order": "spins opposed in all of the Fe–Fe pairs at 4.40 Å, none at 4.44 Å and none at 5.00 Å", "energy_meV_per_magnetic_atom": -11.1}, {"order": "spins opposed in none of the Fe–Fe pairs at 4.40 Å, all at 4.44 Å and all at 5.00 Å", "energy_meV_per_magnetic_atom": -9.9}, {"order": "spins opposed in half of the Fe–Fe pairs at 4.40 Å, none at 4.44 Å and none at 5.00 Å (0.8 μB on Fe)", "energy_meV_per_magnetic_atom": -7.3}, {"order": "parallel spins (0.4 μB on Fe)", "energy_meV_per_magnetic_atom": 0}]}, "structure": {"cell": {"a": 8.895, "b": 10.054, "c": 8.824}, "sites": [["Mg", "4c", 0, 0.1304, 0.25], ["Fe", "8d", 0.25, 0.25, 0], ["Al", "8e", 0.2305, 0, 0], ["Al", "8f", 0, 0.1474, 0.5943], ["Al", "8f", 0, 0.3723, 0.0407], ["Al", "8g", 0.1541, 0.6277, 0.25], ["Al", "8g", 0.2214, 0.3591, 0.25]], "relaxed_in": "r²SCAN", "starting_structure": "a calculated one from the Alexandria database"}, "ground_state": {"method": "r²SCAN", "program": "dft", "energy_above_hull_meV_per_atom": 25}, "notes_on_the_results": {"notes": ["By their coarse meshes of k-points, the list's energies can be several meV off.", "Spins are opposed in all of the Fe–Fe pairs at 4.41 Å and in none at 4.45 Å. The spins form alternating (011) layers, 3.3 Å apart.", "This is the lowest state found from 20 collinear starts. The list's distances and energies, per Fe, are from rougher runs with fewer k-points, on the structure relaxed from parallel spins. With the two compared states relaxed and with the full k-points, this state lies 23 meV per Fe below parallel spins. The list leaves out further states, from −3.6 up."]}}